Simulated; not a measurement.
{"formula": "SrLa2ZrO6", "space_group": "R3", "property": "lattice thermal conductivity", "of": {"temperature_K": 600}, "method": {"name": "the phonons' Boltzmann equation with three-phonon, four-phonon and isotope scattering, and wave-like tunnelling between branches, on forces from r²SCAN", "program": "The DFT code, phono3py 4.13 and FourPhonon 1.3, with our own scripts for the force constants", "known_error": "In our test of r²SCAN near 300 K on 7 crystals with such strongly damped phonons, it was typically a factor of 1.4 from the measured value, and mostly too low."}, "notes": ["The crystal is taken as perfectly ordered, and any mixing of its elements on one kind of site, as in a solid solution, would usually lower the conductivity, and greatly if their masses differ widely.", "The conductivity is a mean over directions, for the perfect lattice as it is at 0 K, whether or not that survives to this temperature.", "The force constants were fitted to the forces in 142 randomly displaced supercells, with Born charges found by perturbation theory with r²SCAN.", "The strongest bonds set the cubic forces' share, which says little of a loosely held atom.", "The carriers' medians are weighted by the heat that each mode carries, and that of the free path needn't be the product of the other two. These medians follow whichever modes still carry the heat, so more scattering can raise them.", "Branches are counted from the lowest at each wavevector.", "The phonons' mesh has 729 wavevectors, and a listed mode's share of the heat is that of all its equivalent wavevectors together. The modes nearest Γ also stand for the longer waves that the mesh misses, so their shares, and those of the lowest frequencies, depend on the mesh.", "Tunnelling between branches is in the conductivity, and is left out of the shares of the heat and of the medians.", "An element's sites are numbered in the order in which the structure lists them.", "Wavevectors q are in the reciprocal axes of the conventional cell.", "The remaining notes are on the crystal's structure and ground state.", "The gap in r²SCAN is typically 20 to 30% too narrow, by our tests."], "caution": "Some of these results are doubtful; see the notes after them.", "values": {"conductivity_W_per_m_K": 2.5, "conductivity_by_axis_W_per_m_K": {"a": 2.7, "b": 2.7, "c": 2.0}, "isotopically_pure_conductivity_W_per_m_K": 2.5, "conductivity_in_100_nm_grains_W_per_m_K": 1.9, "conductivity_by_axis_within_one_100_nm_grain_W_per_m_K": {"a": 2.1, "b": 2.1, "c": 1.5}, "frequency_below_which_heat_is_carried_in_100_nm_grains_cm-1": {"50%": 55, "90%": 153}, "percent_of_heat_by_the_lowest_three_branches_in_100_nm_grains": 80, "lattice_thermal_diffusivity_mm2_per_s": 1.0, "isochoric_heat_capacity_MJ_per_m3_K": 2.47, "heat_carriers": {"median_free_path_nm": 31, "median_speed_km_per_s": 2.9, "median_lifetime_ps": 9.1, "percent_of_heat_capacity_that_carries_half_the_heat": 0.37}, "frequency_below_which_heat_is_carried_cm-1": {"50%": 47, "90%": 116}, "percent_of_heat_by_frequency_cm-1": {"0 to 20": 3, "20 to 40": 28, "40 to 60": 39, "60 to 80": 10, "80 to 100": 6, "100 to 120": 3, "120 to 140": 1, "140 to 160": 3, "160 to 180": 1, "over 180": 5}, "percent_of_heat_by_branch": {"1": 20, "2": 34, "3": 31, "4": 2, "5": 2, "6": 2, "7 to 30": 9}, "modes_that_carry_the_most_heat": [{"branch": 3, "at": "q = (1/9, 0, 0)", "equivalent_wavevectors": 6, "frequency_cm-1": 44, "speed_km_per_s": 6.0, "lifetime_ps": 16, "percent_of_heat": 10.7}, {"branch": 2, "at": "q = (1/9, 0, 0)", "equivalent_wavevectors": 6, "frequency_cm-1": 23, "speed_km_per_s": 3.2, "lifetime_ps": 37, "percent_of_heat": 6.9}, {"branch": 3, "at": "q = (1/9, 0, 1/3)", "equivalent_wavevectors": 6, "frequency_cm-1": 55, "speed_km_per_s": 5.3, "lifetime_ps": 10, "percent_of_heat": 5.0}, {"branch": 2, "at": "q = (0, 1/9, 1/3)", "equivalent_wavevectors": 6, "frequency_cm-1": 30, "speed_km_per_s": 3.2, "lifetime_ps": 21, "percent_of_heat": 3.7}, {"branch": 3, "at": "q = (0, 1/9, 1/3)", "equivalent_wavevectors": 6, "frequency_cm-1": 54, "speed_km_per_s": 5.1, "lifetime_ps": 8.1, "percent_of_heat": 3.7}, {"branch": 1, "at": "q = (1/9, 0, 0)", "equivalent_wavevectors": 6, "frequency_cm-1": 18, "speed_km_per_s": 2.5, "lifetime_ps": 27, "percent_of_heat": 3.2}, {"branch": 1, "at": "q = (0, 1/9, 1/3)", "equivalent_wavevectors": 6, "frequency_cm-1": 28, "speed_km_per_s": 2.6, "lifetime_ps": 23, "percent_of_heat": 2.7}, {"branch": 3, "at": "q = (0, 0, 1/3)", "equivalent_wavevectors": 2, "frequency_cm-1": 33, "speed_km_per_s": 4.2, "lifetime_ps": 21, "percent_of_heat": 2.7}], "heat_capacity_weighted_anharmonic_linewidth_percent_of_frequency": 6.4, "cubic_forces_at_classical_thermal_displacements_percent_of_harmonic": 22, "four_phonon_percent_of_heat_carrying_phonons_scattering": 7, "tunnelling_percent_of_conductivity": 20}, "structure": {"cell": {"a": 6.034, "c": 15.243}, "sites": [["Sr", "3a", 0, 0, 0], ["La", "3a", 0, 0, 0.2278], ["La", "3a", 0, 0, 0.7289], ["Zr", "3a", 0, 0, 0.5096], ["O", "9b", 0.0511, 0.3382, 0.1136], ["O", "9b", 0.0652, 0.6646, 0.271]], "relaxed_in": "r²SCAN", "starting_structure": "a calculated one from the Alexandria database"}, "ground_state": {"method": "r²SCAN", "program": "dft", "energy_above_hull_meV_per_atom": 67, "magnetic_order": "none"}, "notes_on_the_results": {"notes": ["The conductivity would be 6% higher without four-phonon scattering, and unchanged in the relaxation-time approximation.", "Our own correction for the longest sound waves, which phono3py's mesh samples poorly, gives 15% of the conductivity.", "The grains' walls are taken to scatter every phonon. The conductivity in grains includes 0.50 W/(m K) of tunnelling, which was calculated again with the walls' scattering added to the modes' widths. The values by axis within one grain include tunnelling.", "Tunnelling isn't calculated again for the mean values without four-phonon scattering and with one isotope of each element, but is held at 0.50 W/(m K).", "By the fitted force constants, the lowest optical mode at Γ is 113 cm⁻¹, moving the atoms mostly along c, with 76% of its kinetic energy on La (51% on La1 and 25% on La2) and 14% on Zr; and the lowest mode of the waves that double the cell, at q = (1/2, 0, 1/2), is 51 cm⁻¹, with 46% of its kinetic energy on La (31% on La2 and 15% on La1), 27% on O (16% on O2 and 10% on O1) and 18% on Sr. A mode can be low because its atoms are heavy, so these shares needn't show which atom is held most loosely.", "At 600 K its phonons are strongly damped. Heat then also shifts their frequencies, which is left out, and can change the value by a third or more.", "A separate calculation of its harmonic spectrum, by frozen waves, found no imaginary mode at its own wavevectors."]}, "run_times": {"this_property": ["Drawing of randomly displaced supercells: 1 s on 4 vCPUs (AMD EPYC).", "r²SCAN single point, 132 runs: from 8 s (30 atoms, 4 k-points) to 29 s (40 atoms, 2×2×2 k-mesh) on 4 vCPUs, summing to 34 min.", "r²SCAN single point, 14 runs (50 atoms): from 8 s (2×2×2 k-mesh) to 18 s (12 k-points) on 16 vCPUs (AMD EPYC), summing to 2.4 min.", "r²SCAN DFPT permittivity and Born charges with their ground state (10 atoms, 4×4×4 k-mesh, further k-points of its own for the field's response): 8 s on 16 vCPUs (AMD EPYC).", "phono3py and FourPhonon, phonon Boltzmann transport with three-phonon scattering and randomly sampled four-phonon processes, after a fit of force constants to given forces (10 atoms, 729 three-phonon q-points): 3.0 min on 16 vCPUs (AMD EPYC).", "Together these used 3.8 vCPU-hours."]}}